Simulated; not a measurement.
{"series": "Capture at the (-1/-2) level of C_O in Hf₀.₅Zr₀.₅O₂ in hafnia's polar orthorhombic form, with Hf and Zr in alternate (001) planes, alone and with a neighbouring defect", "what_changes": "the neighbour", "about": "These values are gathered from the members' own records, and the series may have further members that aren't given here. A pair of members is compared in the methods that have both. The methods disagree on it if two put it in opposite orders, each by more than any stated margin, and it's otherwise too close to tell if one is within that margin. Signs are counted likewise. A percentage is null where the mean size is within the margin. Agreement between methods doesn't show that they're right.", "quantities": [{"quantity": "the level above the valence band, in eV", "methods_and_checks": ["DFT, in supercells of 120 to 224 sites, with the screened hybrid HSE06, r²SCAN with 1/ε∞ of exact exchange (DD-r²SCAN), the middle-range hybrid HISS and plain r²SCAN. Each has its own band edges and its own curves, along the line between the two charges' minima. A small v is a vacancy. HSE06's levels passed their lab check, missing 55 measured ones, mostly in Si, Ge and GaN, by 0.13 eV on average (10% of the gap), while HISS's and r²SCAN's failed it. HSE06's differences within a host missed by 0.14 eV, nearly their own mean size, its only three in oxides were about 0.4 eV too shallow, and no gate oxide or silicon nitride was checked."], "members": [{"member": "C_O", "note": "-1 is never the stable charge.", "HSE06": 2.92, "DD-r²SCAN": 3.38, "HISS": 3.63, "r²SCAN": 2.22}, {"member": "C_O–C_O", "note": "It lies on site 1 of O's 4 kinds (1 Hf and 2 Zr at a mean 2.11 Å in the crystal) and site 4 of O's 4 kinds (2 Hf and 2 Zr at a mean 2.19 Å in the crystal). -1 is never the stable charge. Its own record has further notes.", "HSE06": 3.96, "DD-r²SCAN": 4.4, "HISS": 4.69, "r²SCAN": 3.19}, {"member": "C_O–F_O", "note": "It lies on site 1 of O's 4 kinds (1 Hf and 2 Zr at a mean 2.11 Å in the crystal) and site 4 of O's 4 kinds (2 Hf and 2 Zr at a mean 2.19 Å in the crystal). Its own record has further notes. It's outside the gap in r²SCAN.", "HSE06": 5.52, "DD-r²SCAN": 5.93, "HISS": 6.2, "r²SCAN": 4.67}, {"member": "C_O–Mg_Hf", "note": "It lies on site 2 of O's 4 kinds (2 Hf and 1 Zr at a mean 2.11 Å in the crystal).", "HSE06": 3.68, "DD-r²SCAN": 4.13, "HISS": 4.4, "r²SCAN": 2.94}, {"member": "C_O–Sr_Hf", "note": "It lies on site 4 of O's 4 kinds (2 Hf and 2 Zr at a mean 2.19 Å in the crystal). Its own record has further notes.", "HSE06": 3.48, "DD-r²SCAN": 3.9, "HISS": 4.15, "r²SCAN": 2.69}, {"member": "C_O–Ta_Hf", "note": "It lies on site 3 of O's 4 kinds (2 Hf and 2 Zr at a mean 2.19 Å in the crystal). -2 is never the stable charge. Its own record has further notes. It's outside the gap in r²SCAN.", "HSE06": 5.27, "DD-r²SCAN": 5.62, "HISS": 5.92, "r²SCAN": 4.47}], "agreement": {"margin": 0.03, "all methods": {"on_each_member's_sign": {"agree": 6, "disagree": 0}, "on_each_pair's_order": {"agree": 15, "disagree": 0}}, "DD-r²SCAN against HSE06": {"on_each_member's_sign": {"agree": 6, "disagree": 0}, "on_each_pair's_order": {"agree": 15, "disagree": 0}, "mean_difference": 0.422, "mean_absolute_difference_as_percent_of_the_mean_size": 10.2, "mean_absolute_difference_in_changes_between_members_as_percent_of_their_mean_size": 3.7}, "HISS against HSE06": {"on_each_member's_sign": {"agree": 6, "disagree": 0}, "on_each_pair's_order": {"agree": 15, "disagree": 0}, "mean_difference": 0.693, "mean_absolute_difference_as_percent_of_the_mean_size": 16.8, "mean_absolute_difference_in_changes_between_members_as_percent_of_their_mean_size": 3.1}, "r²SCAN against HSE06": {"on_each_member's_sign": {"agree": 6, "disagree": 0}, "on_each_pair's_order": {"agree": 15, "disagree": 0}, "mean_difference": -0.775, "mean_absolute_difference_as_percent_of_the_mean_size": 18.7, "mean_absolute_difference_in_changes_between_members_as_percent_of_their_mean_size": 5.1}}}, {"quantity": "the mean of the two charges' relaxation energies, in eV", "methods_and_checks": ["DFT, in supercells of 120 to 224 sites, with the screened hybrid HSE06, r²SCAN with 1/ε∞ of exact exchange (DD-r²SCAN), the middle-range hybrid HISS and plain r²SCAN. Each has its own band edges and its own curves, along the line between the two charges' minima. A small v is a vacancy. These missed their lab check: 20 in HSE06, mostly in GaN, were too large by 0.17 eV on average (53% of their mean), as an offset and not a factor, though changes within a host were good to 28%."], "members": [{"member": "C_O", "note": "-1 is never the stable charge.", "HSE06": 1.03, "DD-r²SCAN": 1.05, "HISS": 1.1, "r²SCAN": 0.96}, {"member": "C_O–C_O", "note": "It lies on site 1 of O's 4 kinds (1 Hf and 2 Zr at a mean 2.11 Å in the crystal) and site 4 of O's 4 kinds (2 Hf and 2 Zr at a mean 2.19 Å in the crystal). -1 is never the stable charge. Its own record has further notes.", "DD-r²SCAN": 0.91, "HISS": 0.95, "r²SCAN": 0.83}, {"member": "C_O–F_O", "note": "It lies on site 1 of O's 4 kinds (1 Hf and 2 Zr at a mean 2.11 Å in the crystal) and site 4 of O's 4 kinds (2 Hf and 2 Zr at a mean 2.19 Å in the crystal). Its own record has further notes. HSE06's, DD-r²SCAN's, HISS's and r²SCAN's rest on an extended curve.", "HSE06": 0.92, "DD-r²SCAN": 0.98}, {"member": "C_O–Mg_Hf", "note": "It lies on site 2 of O's 4 kinds (2 Hf and 1 Zr at a mean 2.11 Å in the crystal).", "HSE06": 1.17, "DD-r²SCAN": 1.21, "HISS": 1.27, "r²SCAN": 1.12}, {"member": "C_O–Sr_Hf", "note": "It lies on site 4 of O's 4 kinds (2 Hf and 2 Zr at a mean 2.19 Å in the crystal). Its own record has further notes.", "HSE06": 1.1, "DD-r²SCAN": 1.13, "HISS": 1.19, "r²SCAN": 1.02}, {"member": "C_O–Ta_Hf", "note": "It lies on site 3 of O's 4 kinds (2 Hf and 2 Zr at a mean 2.19 Å in the crystal). -2 is never the stable charge. Its own record has further notes. HSE06's and r²SCAN's rest on an extended curve.", "HSE06": 1.02, "DD-r²SCAN": 1.05, "HISS": 1.07, "r²SCAN": 0.92}]}, {"quantity": "the classical barrier to capturing an electron, in eV, where the level is in the gap and the curves give one under 2.5", "methods_and_checks": ["DFT, in supercells of 120 to 224 sites, with the screened hybrid HSE06, r²SCAN with 1/ε∞ of exact exchange (DD-r²SCAN), the middle-range hybrid HISS and plain r²SCAN. Each has its own band edges and its own curves, along the line between the two charges' minima. A small v is a vacancy. These missed their lab check: half of 16 in HSE06 were 0.12 to 2.3 eV where the measured activation energy is under 0.09, so a high one doesn't show that the real capture is slow."], "members": [{"member": "C_O", "note": "-1 is never the stable charge."}, {"member": "C_O–C_O", "note": "It lies on site 1 of O's 4 kinds (1 Hf and 2 Zr at a mean 2.11 Å in the crystal) and site 4 of O's 4 kinds (2 Hf and 2 Zr at a mean 2.19 Å in the crystal). -1 is never the stable charge. Its own record has further notes.", "r²SCAN": 0.08}, {"member": "C_O–F_O", "note": "It lies on site 1 of O's 4 kinds (1 Hf and 2 Zr at a mean 2.11 Å in the crystal) and site 4 of O's 4 kinds (2 Hf and 2 Zr at a mean 2.19 Å in the crystal). Its own record has further notes. HSE06's and DD-r²SCAN's rest on an extended curve.", "DD-r²SCAN": 0.07}, {"member": "C_O–Mg_Hf", "note": "It lies on site 2 of O's 4 kinds (2 Hf and 1 Zr at a mean 2.11 Å in the crystal).", "r²SCAN": 0.07}, {"member": "C_O–Sr_Hf", "note": "It lies on site 4 of O's 4 kinds (2 Hf and 2 Zr at a mean 2.19 Å in the crystal). Its own record has further notes."}, {"member": "C_O–Ta_Hf", "note": "It lies on site 3 of O's 4 kinds (2 Hf and 2 Zr at a mean 2.19 Å in the crystal). -2 is never the stable charge. Its own record has further notes. HSE06's rests on an extended curve.", "HSE06": 0.09, "DD-r²SCAN": 0.01, "HISS": 0.05}]}, {"quantity": "the classical barrier to capturing a hole, in eV, where the level is in the gap and the curves give one under 2.5", "methods_and_checks": ["DFT, in supercells of 120 to 224 sites, with the screened hybrid HSE06, r²SCAN with 1/ε∞ of exact exchange (DD-r²SCAN), the middle-range hybrid HISS and plain r²SCAN. Each has its own band edges and its own curves, along the line between the two charges' minima. A small v is a vacancy. These missed their lab check: half of 16 in HSE06 were 0.12 to 2.3 eV where the measured activation energy is under 0.09, so a high one doesn't show that the real capture is slow."], "members": [{"member": "C_O", "note": "-1 is never the stable charge. HSE06's, DD-r²SCAN's, HISS's and r²SCAN's rest on an extended curve."}, {"member": "C_O–C_O", "note": "It lies on site 1 of O's 4 kinds (1 Hf and 2 Zr at a mean 2.11 Å in the crystal) and site 4 of O's 4 kinds (2 Hf and 2 Zr at a mean 2.19 Å in the crystal). -1 is never the stable charge. Its own record has further notes. HSE06's is over 2.5."}, {"member": "C_O–F_O", "note": "It lies on site 1 of O's 4 kinds (1 Hf and 2 Zr at a mean 2.11 Å in the crystal) and site 4 of O's 4 kinds (2 Hf and 2 Zr at a mean 2.19 Å in the crystal). Its own record has further notes. HSE06's is over 2.5."}, {"member": "C_O–Mg_Hf", "note": "It lies on site 2 of O's 4 kinds (2 Hf and 1 Zr at a mean 2.11 Å in the crystal). HSE06's, DD-r²SCAN's, HISS's and r²SCAN's rest on an extended curve."}, {"member": "C_O–Sr_Hf", "note": "It lies on site 4 of O's 4 kinds (2 Hf and 2 Zr at a mean 2.19 Å in the crystal). Its own record has further notes."}, {"member": "C_O–Ta_Hf", "note": "It lies on site 3 of O's 4 kinds (2 Hf and 2 Zr at a mean 2.19 Å in the crystal). -2 is never the stable charge. Its own record has further notes. HSE06's is over 2.5."}]}]}